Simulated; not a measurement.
{"formula": "Ag3SF", "space_group": "R3", "property": "spin–orbit splittings at the band edges", "method": {"name": "r²SCAN with spin–orbit coupling", "program": "dft", "known_error": "In our tests on 11 semiconductors with no atom heavier than tellurium, r²SCAN's split-off energies were typically 5% under the measured ones (in Carrier and Wei, arXiv:cond-mat/0403409), while its gaps are usually too narrow, and its spin splittings have had only one test against measurement (Sakano et al., arXiv:1205.3005)."}, "notes": ["The bands, and so the gap, were made self-consistent with spin–orbit coupling, with no atom moved.", "Coordinates of k are in the reciprocal axes of the conventional cell.", "The remaining notes are on the crystal's structure and ground state.", "r²SCAN puts Cu's and Ag's filled d levels too high, so such a compound's gap is typically 0.6 to 1.1 eV too narrow, and can close."], "caution": "Some of these results are doubtful; see the notes after them.", "structure": {"cell": {"a": 6.124, "c": 8.911}, "sites": [["Ag", "9b", 0.0073, 0.2827, 0], ["S", "3a", 0, 0, 0.2002], ["F", "3a", 0, 0, 0.6123]], "relaxed_in": "r²SCAN", "starting_structure": "a calculated one, made by putting other elements into a structure from the Materials Project or the Crystallography Open Database and relaxing it with the learned potential PET-OMat"}, "values": {"r²SCAN_gap_without_the_coupling_eV": 0.73, "r²SCAN_gap_with_the_coupling_eV": 0.67, "valence_top_at": "near k = (0.21, −0.02, 0.46)", "conduction_bottom_at": "Γ", "valence_spin_splitting_meV": 120, "conduction_spin_splitting_meV": 0, "conduction_spin_splitting_coefficient_α_eV_Å": 0.1}, "ground_state": {"method": "r²SCAN", "program": "dft", "energy_above_hull_meV_per_atom": 27, "magnetic_order": "none"}, "notes_on_the_results": {"notes": ["r²SCAN's gap with the coupling, 0.67 eV, is well under HSE06's with spin–orbit coupling, 1.43, which can make the spin splittings many times too large.", "Without the coupling, neither edge is a threefold level that lies clear of the other bands, so no split-off energy is given.", "Spins at the valence edge: the band's two branches lie 116 meV apart. The edge is a valley away from the k-points at which time reversal makes them meet, so it has no linear coefficient. Of such points the band comes nearest to the edge at Γ, 190 meV lower, near which its branches part by 2αk, with α of 1.53 eV Å along [0 0 1] and 0.26 across it.", "Spins at the conduction edge: the band's two branches lie within 1 meV of each other. Near Γ they part by 2αk, with a linear coefficient α of 0.10 eV Å across [0 0 1] and 0.06 along it. The spins mix Rashba's pattern with a radial one. Their component along any one axis makes up at most 41% of their squared length, with each direction of k weighted by its splitting squared. Rashba's pattern makes up 48% of the spins' squared length, with the same weights.", "The remaining notes are on the crystal's structure and ground state.", "The crystal's relaxation moved far from the starting structure.", "Another structure of this formula, one from Alexandria in space group P2_1/c, lies 20 meV per atom below the crystal."]}, "run_times": {"this_property": ["r²SCAN+SOC single point with band energies (5 atoms, 175 k-points, with a search for the band edges over many further k-points): 14 s on 16 vCPUs (AMD EPYC)."]}}